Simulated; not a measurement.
{"formula": "YMg3Ru", "space_group": "P2_1/m", "property": "orbital make-up of the electronic states", "method": {"name": "r²SCAN, with Löwdin's projections of the states", "program": "our DFT code", "known_error": "In our tests on 61 crystals, our DFT code and VASP agreed within 0.05 eV on a centre and 1 point on a share nine times in ten, but another choice of orbitals often changes a share by 10 to 60% of itself, and typically moves a centre by 0.1 eV, or by 0.3 for an early metal's d and 0.7 for a metal's p."}, "notes": ["Our DFT code projects the states on free atoms' orbitals, made orthogonal by Löwdin's method, and our own script averages over energy, so counts and shares are approximate.", "A shell's centre is the mean energy of the middle 80% of its filled states, over all its element's atoms, and its marks are the means around their 10% and 90% points. Its count includes its share of the bonds, so a formally empty shell has one too.", "Energies are from the Fermi level, and states are counted down to −12 eV, or −17 for Y 4d. A shell may have gaps between its marks, so its centre is a mean and needn't be a level. Weight in a distant band can pull a mark far out, and the centre too.", "Densities of states are of both spins, and are converged to about 5%, except beside narrow peaks and in dips. Those at the Fermi level are averaged over about 0.1 eV, so beside a steep edge they take in its tail.", "The d shell of Y is wide enough to take in part of the neighbours' states, so its weight in the filled states and at the Fermi level can be too high."], "caution": "Some of these results are doubtful; see the notes after them.", "values": {"filled_shells": {"Y 4d": {"electrons_per_atom": 2.3, "centre_eV": -1.8, "lower_mark_eV": -3.4, "upper_mark_eV": -0.4}, "Ru 4d": {"electrons_per_atom": 7.9, "centre_eV": -1.67, "lower_mark_eV": -2.8, "upper_mark_eV": -0.6}}, "states_at_the_fermi_level_per_eV_per_atom": 0.59, "mean_states_per_eV_per_atom_in_ranges_from_the_fermi_level": {"−1.5 to 0 eV": 0.86, "−0.3 to 0 eV": 0.61, "0 to 0.3 eV": 0.54, "0 to 1.5 eV": 0.49}, "shares_at_the_fermi_level_percent": {"Ru 4d": 28, "Y 4d": 25, "the rest": 47}, "states_at_the_fermi_level_per_eV_per_atom_of_its_element": {"Y 4d": 0.72, "Ru 4d": 0.83}}, "structure": {"cell": {"a": 5.265, "b": 5.914, "c": 7.302, "beta": 105.08}, "sites": [["Y", "2e", 0.1057, 0.25, 0.4143], ["Mg", "2e", 0.0047, 0.25, 0.8843], ["Mg", "4f", 0.4877, 0.5032, 0.7904], ["Ru", "2e", 0.6563, 0.25, 0.5328]], "relaxed_in": "r²SCAN", "starting_structure": "a calculated one from the Alexandria database"}, "ground_state": {"method": "r²SCAN", "program": "our DFT code", "energy_above_hull_meV_per_atom": 39, "magnetic_order": "none"}, "notes_on_the_results": {"notes": ["Within 1.5 eV of the Fermi level the density of states, per eV and atom and averaged over about 0.1 eV, is highest (1.40) at −1.20 eV. It stays above half of that from −1.58 to −0.53 eV, which reaches beyond those 1.5 eV. Within 1.5 eV of the Fermi level it is lowest (0.40) at the upper end of that range.", "The rest of the states lies in shells that aren't named, such as most elements' outer s, or in no orbital, as between the atoms. At the Fermi level it is so large that the named shells are a poor description. Most metals' empty p shells aren't projected on, so their neighbours' counts and shares take in part of that weight."]}, "run_times": {"this_property": ["Our DFT code, r²SCAN single point with density of states (10 atoms, 210 k-points, 1,430-point k-mesh for the density of states): 31 s on 16 vCPUs (AMD EPYC)."]}}